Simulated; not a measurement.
{"material": "amorphous SiO₂/largely crystalline HfO₂ with an oxide layer of 50% La and 50% Lu, at 3.6×10¹⁴ cations/cm²", "family": "thinner and thicker dipole layers between amorphous silica and largely crystalline hafnia", "design": {"dopant": "Lu", "codopant": "La", "share": 50, "cations": 4}, "added_cations_1e14_per_cm2": {"La": 1.81, "Lu": 1.81}, "method": "Learned potentials made this structure. NEP89 quenched the two films, and PET-MAD relaxed them, and then, with every mass set to 25 u, melted the middle of the stack at 5000 K, held it at 3200 K for 4.5 ps, cooled it to 1400 K in 9 ps and then to 100 K, and relaxed it. r²SCAN at 500 eV (PAW, Γ point, dipole correction) then relaxed it for up to 12 steps, towards 0.12 eV/Å. Atoms tagged 0 stayed where the potentials put them, and those tagged 2 moved as one body. The undoped stacks' and crystalline oxides' values were calculated beforehand in the DFT code, with the same PAW files. A threshold shift is the vacuum step of a blank, which is the same stack with a layer of HfO₂, less this stack's. The blank's layer has as many cations as this one. What HSE06 adds to the blank is taken from a blank with eight. No cell was tested for whether bonds still join the silica to the hafnia.", "check_against_measurements": "At this dose the method failed its check. With La, Al and Y, mean shifts from the blank were 0.165 V off, where predicting no shift gives 0.166, though the three came out in the measured order. From the stack with no layer, which wasn't the check's zero, they were 0.05 V off. The measured values were interpolated or scaled from other doses, and the other elements and quantities are unchecked at this one. Measured with La alone, in other stacks: −55 mV for each 10¹⁴/cm² (Suarez-Segovia et al., IEEE Electron Device Letters), and −0.35 V from a cap of unknown dose (Sato et al., VLSI Symposium 2008). No measured shift was compared for Lu.", "limits": "There is no silicon channel, gate metal or fixed charge, and the layer was put at the interface by hand. The potentials have no explicit long-range electrostatics. PET-MAD's energies favour large dipoles more than r²SCAN's do, so it probably exaggerates differences between layers. The slab's free faces can set its gap. The melt's height is fixed by an assumed volume for each oxide, which the added thickness mostly repeats.", "note": "This is one small glass. Its step scatters from glass to glass by 0.6 to 1.2 V, depending on the layer, so only the mean of many is a prediction. A state's shares are as the DFT code divides it among the atoms, and another division would give other shares.", "zero_of_the_shifts": "The blank only adds HfO₂ to HfO₂, which should shift nothing, yet its vacuum step lies 0.21 ± 0.05 V from that of the stack with no layer, for an unknown cause. So the zero of these shifts is unsure by about that much, and those from the blank were mostly more negative than the measured ones.", "threshold_shift_of_all_cells_V": {"mean": -0.319, "standard_error": 0.07, "cells": 128, "mean_from_the_stack_with_no_layer": -0.106}, "r2SCAN": {"vacuum_step_hafnia_less_silica_eV": -0.476, "slab_gap_eV": 4.014, "highest_filled_state_shares": {"Si": 0.0, "O": 0.95, "Hf": 0.05, "La": 0.0, "Lu": 0.0}, "lowest_empty_state_shares": {"Si": 0.03, "O": 0.29, "Hf": 0.12, "La": 0.55, "Lu": 0.01}, "threshold_shift_V": -1.18, "largest_force_left_eV_per_angstrom": 0.251, "dopants": {"La": {"effective_coordination_number": 4.82, "oxygen_bond_angstrom": 2.388, "share_of_its_oxygens_on_Si": 0.4, "share_of_its_oxygens_on_Hf": 0.7}, "Lu": {"effective_coordination_number": 5.2, "oxygen_bond_angstrom": 2.231, "share_of_its_oxygens_on_Si": 0.27, "share_of_its_oxygens_on_Hf": 1.0}}, "Si_O_Si_bridges": 43, "oxygens_on_one_Si": 10, "O_O_bonds": 0}, "structure_from_the_learned_potentials": {"cell_angstrom": [10.5, 10.5, 28.0], "elements": "Si O O Si O O Si O O O O O O O O O O O Si Si O Si O O O O Si Si O O Si O O Si Si O Si O Si Si O O O O Si Si O O O O O O O Si Si O O O Si Si Si O O Si O O O Si O O O Si O O O O Hf O O O O Hf O O O O Hf O O O O O O Hf O Hf O O Hf O O O O Hf Hf Hf Hf Hf O Hf Hf Hf Hf O Hf Hf Hf O Hf O O O O Hf O Hf O O O O O O O O O O Hf O O Hf O Hf O O O O O La Lu O Lu La O O", "tags": "0010011010001101100100001001101110110010011110000110110111001001011101011112112111121122221212222122122211212111212211221112211122121222112221121111111111", "positions_angstrom": [[9.808, 4.388, 6.102], [6.827, 3.411, 7.896], [9.587, 6.631, 12.179], [0.954, 9.727, 6.55], [6.502, 7.398, 5.554], [4.845, 7.001, 10.071], [3.053, 4.532, 9.302], [2.878, 5.903, 8.458], [8.562, 7.626, 9.888], [0.759, 0.532, 5.564], [5.803, 4.938, 6.106], [9.678, 7.114, 7.558], [5.736, 5.726, 12.397], [5.009, 0.391, 11.48], [9.866, 4.404, 7.717], [2.76, 8.285, 9.066], [10.201, 0.848, 11.995], [4.779, 7.23, 7.391], [6.358, 0.833, 6.538], [8.854, 0.114, 12.603], [8.28, 4.0, 5.708], [10.03, 7.358, 5.994], [0.396, 3.266, 5.61], [7.738, 0.859, 7.436], [6.157, 4.746, 10.068], [0.888, 8.255, 5.868], [6.811, 3.658, 6.3], [9.512, 7.883, 11.162], [1.027, 0.012, 9.827], [4.859, 0.7, 7.254], [0.065, 3.954, 9.168], [2.827, 9.447, 11.306], [5.793, 2.692, 12.668], [3.263, 0.778, 7.688], [5.849, 3.443, 9.174], [3.569, 4.946, 10.832], [3.914, 7.117, 8.734], [10.159, 9.804, 7.572], [6.146, 1.545, 11.588], [6.037, 6.415, 6.749], [4.265, 3.652, 8.715], [0.734, 4.814, 12.848], [6.205, 2.153, 10.072], [1.674, 3.789, 9.054], [4.515, 5.813, 15.262], [0.844, 1.93, 6.414], [7.196, 6.24, 7.908], [6.655, 10.052, 5.557], [10.175, 5.834, 5.428], [2.667, 1.398, 12.116], [10.239, 5.081, 10.291], [2.39, 1.992, 6.978], [0.622, 8.106, 10.744], [3.451, 0.515, 11.038], [7.415, 8.677, 5.951], [8.971, 9.089, 12.065], [10.291, 2.586, 10.03], [3.384, 0.814, 9.371], [9.21, 0.554, 8.083], [8.287, 7.394, 8.326], [10.371, 1.032, 10.407], [6.299, 2.237, 5.693], [8.869, 8.301, 5.306], [1.793, 9.083, 10.096], [10.222, 1.77, 7.614], [8.585, 4.096, 12.118], [7.514, 0.799, 12.048], [5.114, 5.619, 10.944], [7.6, 8.695, 7.593], [9.042, 0.422, 9.667], [2.43, 9.941, 7.218], [9.89, 5.003, 11.911], [6.135, 5.907, 18.977], [0.915, 10.192, 16.606], [7.483, 6.435, 16.663], [6.183, 9.02, 22.682], [7.863, 0.098, 18.246], [3.931, 0.487, 15.646], [2.685, 9.022, 22.684], [2.735, 5.291, 19.036], [2.282, 7.543, 17.738], [6.519, 8.346, 16.193], [7.242, 2.683, 14.788], [4.43, 6.617, 20.68], [1.245, 4.923, 16.771], [2.843, 0.017, 18.831], [4.428, 2.619, 22.256], [9.681, 6.581, 22.641], [0.932, 9.342, 20.871], [2.681, 3.768, 22.694], [9.722, 10.405, 19.069], [6.179, 1.326, 22.627], [3.068, 5.783, 14.447], [2.682, 10.457, 21.15], [0.924, 1.371, 20.671], [6.184, 10.457, 21.154], [4.427, 1.366, 20.67], [8.456, 5.115, 14.474], [9.683, 10.461, 21.157], [9.683, 9.024, 22.689], [7.756, 8.583, 18.016], [4.432, 9.34, 20.865], [7.932, 1.37, 20.675], [4.433, 7.873, 22.26], [0.996, 0.679, 18.41], [8.963, 1.946, 15.285], [0.929, 2.619, 22.261], [9.038, 6.722, 15.333], [6.176, 3.768, 22.684], [0.913, 6.09, 18.369], [6.967, 4.312, 13.374], [1.396, 4.423, 14.832], [7.934, 7.873, 22.261], [4.196, 5.533, 16.865], [6.18, 5.208, 21.16], [2.68, 5.208, 21.166], [7.966, 6.67, 18.57], [2.926, 3.169, 15.259], [0.932, 7.875, 22.266], [9.68, 1.328, 22.631], [8.024, 8.291, 14.88], [0.247, 2.75, 14.836], [6.482, 10.363, 16.546], [9.682, 5.211, 21.167], [7.935, 6.619, 20.679], [1.284, 8.306, 16.183], [10.18, 7.3, 17.133], [6.076, 0.224, 19.061], [7.932, 4.093, 20.874], [7.936, 9.342, 20.868], [9.586, 5.491, 19.006], [2.682, 6.58, 22.637], [4.895, 8.456, 17.686], [2.678, 1.326, 22.622], [0.931, 4.094, 20.879], [6.185, 6.577, 22.631], [4.578, 0.214, 17.644], [9.073, 0.31, 14.182], [4.427, 4.09, 20.869], [7.93, 2.622, 22.261], [9.679, 3.77, 22.693], [4.298, 6.751, 18.498], [0.555, 6.804, 14.777], [0.928, 6.622, 20.683], [2.055, 8.922, 14.405], [8.774, 1.48, 17.132], [4.736, 2.255, 17.378], [2.009, 7.226, 12.955], [3.057, 3.606, 17.548], [5.427, 4.546, 14.827], [5.1, 2.361, 15.262], [2.02, 0.858, 14.365], [1.409, 2.424, 17.861], [5.172, 7.276, 15.117]]}, "structure_after_r2SCAN": {"cell_angstrom": [10.5, 10.5, 28.0], "elements": "Si O O Si O O Si O O O O O O O O O O O Si Si O Si O O O O Si Si O O Si O O Si Si O Si O Si Si O O O O Si Si O O O O O O O Si Si O O O Si Si Si O O Si O O O Si O O O Si O O O O Hf O O O O Hf O O O O Hf O O O O O O Hf O Hf O O Hf O O O O Hf Hf Hf Hf Hf O Hf Hf Hf Hf O Hf Hf Hf O Hf O O O O Hf O Hf O O O O O O O O O O Hf O O Hf O Hf O O O O O La Lu O Lu La O O", "tags": "0010011010001101100100001001101110110010011110000110110111001001011101011112112111121122221212222122122211212111212211221112211122121222112221121111111111", "positions_angstrom": [[9.808, 4.388, 6.102], [6.827, 3.411, 7.896], [9.278, 6.671, 12.095], [0.954, 9.727, 6.55], [6.502, 7.398, 5.554], [4.842, 7.026, 10.06], [3.05, 4.534, 9.309], [2.878, 5.903, 8.458], [8.533, 7.724, 9.852], [0.759, 0.532, 5.564], [5.803, 4.938, 6.106], [9.678, 7.114, 7.558], [5.708, 5.826, 12.372], [4.923, 0.464, 11.518], [9.866, 4.404, 7.717], [2.736, 8.28, 9.096], [10.161, 0.885, 11.998], [4.779, 7.23, 7.391], [6.358, 0.833, 6.538], [8.779, 0.167, 12.577], [8.28, 4.0, 5.708], [10.03, 7.358, 5.994], [0.396, 3.266, 5.61], [7.738, 0.859, 7.436], [6.149, 4.766, 10.068], [0.888, 8.255, 5.868], [6.811, 3.658, 6.3], [9.445, 7.942, 11.148], [0.997, 0.027, 9.81], [4.859, 0.7, 7.254], [0.034, 3.984, 9.178], [2.774, 9.521, 11.298], [5.721, 2.763, 12.65], [3.263, 0.778, 7.688], [5.846, 3.463, 9.174], [3.574, 4.951, 10.822], [3.914, 7.117, 8.734], [10.159, 9.804, 7.572], [6.08, 1.608, 11.591], [6.037, 6.415, 6.749], [4.265, 3.652, 8.715], [0.554, 4.979, 12.721], [6.165, 2.162, 10.059], [1.645, 3.832, 9.089], [4.267, 5.957, 15.022], [0.844, 1.93, 6.414], [7.196, 6.24, 7.908], [6.655, 10.052, 5.557], [10.175, 5.834, 5.428], [2.528, 1.548, 11.904], [10.084, 5.132, 10.222], [2.39, 1.992, 6.978], [0.58, 8.129, 10.776], [3.397, 0.59, 10.987], [7.415, 8.677, 5.951], [8.926, 9.167, 12.013], [10.27, 2.617, 10.038], [3.377, 0.816, 9.336], [9.21, 0.554, 8.083], [8.287, 7.394, 8.326], [10.359, 1.065, 10.41], [6.299, 2.237, 5.693], [8.869, 8.301, 5.306], [1.748, 9.098, 10.087], [10.222, 1.77, 7.614], [8.451, 4.111, 12.082], [7.45, 0.858, 12.022], [5.095, 5.645, 10.931], [7.6, 8.695, 7.593], [9.035, 0.448, 9.665], [2.43, 9.941, 7.218], [9.696, 5.086, 11.829], [5.616, 6.202, 18.586], [0.461, 10.673, 16.237], [7.018, 6.819, 16.242], [5.632, 9.245, 22.295], [7.409, 0.366, 17.943], [3.692, 0.681, 15.514], [2.134, 9.248, 22.297], [2.231, 5.581, 18.672], [1.785, 7.848, 17.485], [6.09, 8.701, 15.812], [7.171, 2.873, 14.788], [3.879, 6.842, 20.292], [0.83, 5.265, 16.34], [2.186, 0.31, 18.476], [3.877, 2.845, 21.869], [9.13, 6.806, 22.254], [0.381, 9.567, 20.484], [2.131, 3.993, 22.306], [9.242, 10.483, 18.731], [5.628, 1.552, 22.24], [2.849, 5.806, 14.163], [2.131, 10.682, 20.763], [0.373, 1.597, 20.284], [5.633, 10.683, 20.767], [3.877, 1.592, 20.283], [8.344, 5.341, 14.388], [9.132, 10.687, 20.77], [9.132, 9.25, 22.301], [7.233, 8.873, 17.659], [3.882, 9.565, 20.478], [7.381, 1.596, 20.287], [3.882, 8.099, 21.873], [0.322, 1.156, 18.073], [8.852, 2.009, 15.202], [0.378, 2.845, 21.874], [8.692, 7.136, 14.956], [5.626, 3.993, 22.296], [0.401, 6.331, 17.984], [6.878, 4.421, 13.379], [1.203, 4.48, 14.583], [7.384, 8.099, 21.874], [3.784, 5.804, 16.59], [5.629, 5.433, 20.773], [2.13, 5.434, 20.779], [7.443, 6.931, 18.171], [2.705, 3.27, 15.099], [0.382, 8.101, 21.879], [9.129, 1.554, 22.244], [7.503, 8.588, 14.44], [0.034, 2.831, 14.587], [6.335, 10.811, 16.149], [9.131, 5.436, 20.78], [7.384, 6.845, 20.292], [0.829, 8.753, 15.974], [9.706, 7.613, 16.792], [5.592, 0.372, 18.713], [7.382, 4.319, 20.486], [7.385, 9.568, 20.481], [9.061, 5.742, 18.601], [2.131, 6.806, 22.25], [4.404, 8.798, 17.301], [2.127, 1.551, 22.234], [0.38, 4.32, 20.492], [5.634, 6.803, 22.244], [3.977, 0.453, 17.523], [8.974, 0.349, 14.152], [3.876, 4.316, 20.481], [7.379, 2.847, 21.874], [9.128, 3.996, 22.306], [3.772, 7.092, 18.151], [0.148, 7.56, 14.401], [0.377, 6.848, 20.296], [2.017, 9.248, 14.437], [8.776, 1.769, 17.12], [4.381, 2.476, 17.269], [2.063, 7.587, 12.998], [2.77, 3.87, 17.326], [5.239, 4.681, 14.761], [5.016, 2.424, 15.234], [1.828, 1.104, 14.156], [1.025, 2.88, 17.694], [4.751, 7.48, 14.766]]}, "run_times": ["melt and quench of 2 cells with the learned potential PET-MAD, 64 runs (154 atoms): 2,233 to 4,545 s each on 4 vCPUs (AMD EPYC, Intel Xeon).", "r²SCAN relaxation, 128 runs (154 atoms): 103 to 852 s each on 16 vCPUs (AMD EPYC, Intel Xeon).", "HSE06 single point, 4 runs (154 atoms): 422 to 694 s each on 16 vCPUs (AMD EPYC)."]}